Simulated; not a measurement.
{"material": "amorphous Fe₃₇B₃₂Co₃₁", "nominal_atomic_percent": {"B": 32.0, "Co": 31.0, "Fe": 37.0}, "how_its_cells_were_made": "The learned potential PET-OMat-S 1.0 cooled 4 melts of about 98 atoms (starting temperature 2600 to 2800 K) at 70 to 78 K/ps, with its pressure corrected to DFT's, to 45% of their starting temperature, and then to 300 K in a few ps. VASP, in r²SCAN at one k-point, with collinear spin from a ferromagnetic start, then relaxed each glass's atoms and volume at 0 K. So fast a quench leaves more disorder than a real glass has, and the composition may really crystallise or unmix.", "cell": "Number 4 of 4. One cell's values scatter about the glass's.", "atoms_in_the_cell": {"B": 32, "Co": 30, "Fe": 37}, "structure": {"method": "A learned potential's quench, relaxed in r²SCAN by VASP.", "cubic_cell_side_angstrom": 9.746, "positions_angstrom": {"B": [[1.91, 6.72, 7.89], [0.98, 0.91, 8.13], [9.0, 6.44, 8.74], [2.41, 6.43, 4.58], [7.88, 1.82, 1.16], [6.52, 4.71, 7.22], [0.89, 9.08, 3.87], [4.54, 2.31, 6.03], [7.59, 0.19, 0.8], [2.7, 4.87, 5.5], [1.33, 1.25, 1.56], [6.17, 7.23, 9.68], [8.62, 6.9, 6.09], [2.84, 0.24, 1.93], [1.03, 2.65, 4.35], [3.24, 3.08, 9.4], [5.9, 5.57, 0.6], [3.9, 4.04, 2.73], [0.69, 9.09, 8.91], [7.55, 4.75, 1.29], [9.15, 5.51, 4.98], [6.14, 6.3, 3.6], [4.21, 9.36, 9.0], [7.53, 9.61, 4.19], [6.63, 8.56, 1.29], [9.37, 7.18, 2.02], [2.76, 8.12, 1.34], [7.34, 2.03, 4.34], [5.02, 2.77, 2.01], [7.53, 3.55, 8.19], [6.83, 0.61, 7.13], [0.76, 5.44, 2.36]], "Co": [[8.31, 8.86, 2.51], [7.46, 5.24, 9.1], [7.37, 7.18, 7.79], [3.06, 3.06, 4.54], [1.17, 4.68, 4.13], [6.92, 4.63, 4.76], [2.95, 2.51, 1.65], [1.06, 6.0, 6.13], [0.63, 7.06, 3.77], [9.29, 2.41, 7.58], [2.88, 4.74, 8.12], [8.27, 1.05, 5.79], [1.35, 2.53, 9.43], [5.85, 4.69, 2.48], [1.22, 3.6, 6.33], [0.97, 8.93, 1.91], [4.19, 4.52, 0.68], [4.93, 3.16, 8.22], [4.23, 5.54, 4.14], [5.23, 5.71, 8.35], [0.96, 1.12, 5.94], [6.61, 0.97, 2.54], [0.15, 7.67, 7.54], [8.46, 4.94, 6.77], [7.86, 7.13, 4.23], [6.37, 3.27, 0.56], [4.3, 1.0, 3.12], [8.95, 3.26, 4.94], [4.79, 6.85, 1.91], [4.48, 8.42, 5.45]], "Fe": [[9.51, 0.86, 0.29], [8.64, 8.16, 0.12], [1.82, 4.64, 0.68], [9.25, 8.78, 5.23], [3.48, 6.55, 6.57], [4.99, 7.93, 7.73], [4.6, 9.09, 1.23], [4.72, 1.52, 0.22], [9.26, 1.12, 3.48], [9.36, 5.61, 0.78], [7.25, 6.72, 1.78], [1.19, 7.3, 0.05], [5.42, 2.91, 4.12], [0.45, 4.8, 8.33], [8.84, 3.34, 0.16], [6.72, 2.72, 6.46], [3.46, 6.86, 9.49], [0.45, 3.11, 2.24], [6.94, 8.64, 6.07], [5.99, 6.44, 5.87], [5.85, 8.45, 3.47], [7.18, 1.65, 8.85], [6.35, 9.22, 9.05], [2.65, 6.17, 2.34], [8.7, 9.66, 7.82], [7.67, 3.14, 2.69], [2.39, 0.27, 9.73], [3.33, 0.66, 5.43], [2.59, 8.89, 7.65], [4.86, 0.74, 7.43], [4.66, 4.34, 6.2], [1.9, 1.01, 3.55], [5.84, 0.78, 5.11], [1.88, 8.3, 5.57], [3.06, 8.35, 3.43], [2.74, 2.14, 7.45], [8.63, 5.17, 3.07]]}}, "density": {"method": "The volume that VASP's r²SCAN gave after the learned potential's quench.", "known_error": "Against 31 measured amorphous metals it was 3% high on average, and its root-mean-square error in a change was 9%.", "g_per_cm3": 7.5}}